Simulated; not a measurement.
{"series": "Knocking atoms off bare amorphous InGaZnO₄, then modified (O replaced by 2 Br: 4 in the cell, or 3.4 per nm²), along the normal", "what_changes": "the kicked atoms", "about": "These values are gathered from the members' own records, and the series may have further members that aren't given here. A pair of members is compared in the methods that have both. The methods disagree on it if two put it in opposite orders, each by more than any stated margin, and it's otherwise too close to tell if one is within that margin. Signs are counted likewise. A percentage is null where the mean size is within the margin. Agreement between methods doesn't show that they're right.", "quantities": [{"quantity": "the least kick that takes it off, in eV", "methods_and_checks": ["Molecular dynamics in r²SCAN in VASP, on few k-points, with each threshold found to within 3%. Where surfaces are compared, each has one site, chosen for its few bonds to the host, and beside a foreign atom if any is. It needn't be the easiest site. A group's atoms all get the same velocity, and the threshold for a recoil of just one of them could be quite different. A sample was searched again in other functionals. Three thresholds in r²SCAN were checked against electron-beam damage. A threshold's largest part is the energy to free an atom, which was checked by 24 elements' cohesive energies, without zero-point or spin–orbit terms. In r²SCAN those are a mean of 0.36 eV (6%) off, and the differences between elements 0.51 eV (25%), of which 94% have the right sign. The three thresholds meet the marks that were set beforehand, and those differences miss theirs, of 20%. Neither check has a surface of this sort, so it's unchecked."], "members": [{"member": "GaBr from atom 72, with 4 bonds to In and O", "note": "The search was stopped unfinished, for want of computing time. A kick of 18.08 eV took the Ga off, as GaBr. One of 15.26 eV didn't. A weaker kick tears the group apart, so this doesn't show how strongly its leading atom is held. Its own record lists doubts."}, {"member": "GaBr from atom 84, with 3 bonds to Br and O", "note": "A weaker kick tears the group apart, so this doesn't show how strongly its leading atom is held. It probably has to squeeze past another atom. Its own record lists doubts.", "r²SCAN": 17.6}, {"member": "InBr from atom 70, with 5 bonds to Br and O", "note": "InBr₂ leaves.", "r²SCAN": 8.65}, {"member": "ZnBr from atom 69, with 5 bonds to Br, In, O and Zn", "note": "ZnBr₂ leaves. Its own record lists doubts.", "r²SCAN": 4.35}]}, {"quantity": "the frozen removal energy, in eV", "methods_and_checks": ["In VASP, on few k-points. The energy to take the kicked atoms far away with every atom frozen, theirs and the slab's, as single points on the r²SCAN structure. The slab and the free atoms are each neutral, and each the lowest that a few starting spins led to. The other methods start from r²SCAN's electronic states, and only rVV10 has long-range dispersion. Nothing relaxes, so it's more than a desorption energy. It can't be measured."], "members": [{"member": "GaBr from atom 72, with 4 bonds to In and O", "note": "Its own record lists doubts.", "r²SCAN": 8.51, "r²SCAN+rVV10": 8.94, "PBEsol": 8.23, "RPBE": 6.47, "HSE06": 8.52}, {"member": "GaBr from atom 84, with 3 bonds to Br and O", "note": "Its own record lists doubts.", "r²SCAN": 7.21, "r²SCAN+rVV10": 7.62, "PBEsol": 6.95, "RPBE": 5.42, "HSE06": 7.22}, {"member": "InBr from atom 70, with 5 bonds to Br and O", "r²SCAN": 6.59, "r²SCAN+rVV10": 7.02, "PBEsol": 6.28, "RPBE": 4.71, "HSE06": 6.7}, {"member": "ZnBr from atom 69, with 5 bonds to Br, In, O and Zn", "note": "Its own record lists doubts.", "r²SCAN": 6.36, "r²SCAN+rVV10": 6.76, "PBEsol": 6.1, "RPBE": 4.49, "HSE06": 6.23}], "agreement": {"margin": 0.1, "all methods": {"on_each_member's_sign": {"agree": 4, "disagree": 0}, "on_each_pair's_order": {"agree": 6, "disagree": 0}}, "r²SCAN+rVV10 against r²SCAN": {"on_each_member's_sign": {"agree": 4, "disagree": 0}, "on_each_pair's_order": {"agree": 6, "disagree": 0}, "mean_difference": 0.417, "mean_absolute_difference_as_percent_of_the_mean_size": 5.8, "mean_absolute_difference_in_changes_between_members_as_percent_of_their_mean_size": 1.6}, "PBEsol against r²SCAN": {"on_each_member's_sign": {"agree": 4, "disagree": 0}, "on_each_pair's_order": {"agree": 6, "disagree": 0}, "mean_difference": -0.277, "mean_absolute_difference_as_percent_of_the_mean_size": 3.9, "mean_absolute_difference_in_changes_between_members_as_percent_of_their_mean_size": 2.4}, "RPBE against r²SCAN": {"on_each_member's_sign": {"agree": 4, "disagree": 0}, "on_each_pair's_order": {"agree": 6, "disagree": 0}, "mean_difference": -1.9, "mean_absolute_difference_as_percent_of_the_mean_size": 26.4, "mean_absolute_difference_in_changes_between_members_as_percent_of_their_mean_size": 10.7}, "HSE06 against r²SCAN": {"on_each_member's_sign": {"agree": 4, "disagree": 0}, "on_each_pair's_order": {"agree": 6, "disagree": 0}, "mean_difference": 0.0, "mean_absolute_difference_as_percent_of_the_mean_size": 0.9, "mean_absolute_difference_in_changes_between_members_as_percent_of_their_mean_size": 10.2}}}]}